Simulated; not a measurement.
{"formula": "LuZn3GaO6", "space_group": "R3m", "property": "orbital make-up of the electronic states", "method": {"name": "r²SCAN, with Löwdin's projections of the states", "program": "our DFT code", "known_error": "In our tests on 61 crystals, our DFT code and VASP agreed within 0.05 eV on a centre and 1 point on a share nine times in ten, but another choice of orbitals often changes a share by 10 to 60% of itself, and typically moves a centre by 0.1 eV, or by 0.3 for an early metal's d and 0.7 for a metal's p."}, "notes": ["Our DFT code projects the states on free atoms' orbitals, made orthogonal by Löwdin's method, and our own script averages over energy, so counts and shares are approximate.", "A shell's centre is the mean energy of the middle 80% of its filled states, over all its element's atoms, and its marks are the means around their 10% and 90% points. Its count includes its share of the bonds, so a formally empty shell has one too.", "What a shell has below the lowest energy that is counted, as in the 2s bands of N, O and F, is left out, so its count can be short.", "In our tests against measurement (in arXiv:1505.05245 and arXiv:2007.11150), r²SCAN put the d states of Zn and Cd 1.6 to 3.2 eV too high.", "Energies are from the valence-band top, and states are counted down to −12 eV, or −17 for Zn 3d and Ga 4s. A shell may have gaps between its marks, so its centre is a mean and needn't be a level. Weight in a distant band can pull a mark far out, and the centre too.", "The shares of the highest filled and the lowest empty state are means over any states that are degenerate with them. Those within 0.3 eV can differ, since a flatter band nearby can outweigh that state.", "The d shell of Lu is wide enough to take in part of the neighbours' states, so its weight in the filled states can be too high.", "r²SCAN puts Lu's filled 4f levels too high, so their centre is too shallow, and their share of the highest filled states can be too high.", "These states are calculated without spin–orbit coupling, which would split Lu 4f.", "The remaining notes are on the crystal's structure and ground state.", "The gap of an oxide of Zn, Cd, In or tetravalent Sn in r²SCAN is often half the real one."], "caution": "Some of these results are doubtful; see the notes after them.", "values": {"filled_shells": {"Lu 5d": {"electrons_per_atom": 1.2, "centre_eV": -2.98, "lower_mark_eV": -4.9, "upper_mark_eV": -1.3}, "Lu 4f": {"electrons_per_atom": 14.0, "centre_eV": -1.73, "lower_mark_eV": -2.3, "upper_mark_eV": -1.1}, "Zn 3d": {"electrons_per_atom": 9.9, "centre_eV": -4.39, "lower_mark_eV": -5.4, "upper_mark_eV": -2.1}, "Ga 4s": {"electrons_per_atom": 0.5, "centre_eV": -6.49, "lower_mark_eV": -7.3, "upper_mark_eV": -4.1}, "Ga 4p": {"electrons_per_atom": 0.8, "centre_eV": -4.48, "lower_mark_eV": -6.4, "upper_mark_eV": -2.1}, "O 2p": {"electrons_per_atom": 5.2, "centre_eV": -2.78, "lower_mark_eV": -5.5, "upper_mark_eV": -0.7}}, "shares_within_0.3_eV_of_the_valence_band_top_percent": {"O 2p": 71, "Zn 3d": 16, "Lu 4f": 11, "the rest": 2}, "shares_within_0.3_eV_of_the_conduction_band_bottom_percent": {"Ga 4s": 17, "O 2p": 12, "Ga 4p": 1, "Zn 3d": 1, "the rest": 69}, "shares_of_the_highest_filled_state_percent": {"O 2p": 74, "Zn 3d": 17, "Lu 4f": 8, "the rest": 1}, "shares_of_the_lowest_empty_state_percent": {"Ga 4s": 18, "O 2p": 6, "Zn 3d": 1, "the rest": 75}}, "structure": {"cell": {"a": 3.328, "c": 41.114}, "sites": [["Lu", "3a", 0, 0, 0], ["Zn", "3a", 0, 0, 0.136], ["Zn", "3a", 0, 0, 0.2591], ["Zn", "3a", 0, 0, 0.7408], ["Ga", "3a", 0, 0, 0.8642], ["O", "3a", 0, 0, 0.0881], ["O", "3a", 0, 0, 0.1973], ["O", "3a", 0, 0, 0.3065], ["O", "3a", 0, 0, 0.6932], ["O", "3a", 0, 0, 0.8165], ["O", "3a", 0, 0, 0.9115]], "relaxed_in": "r²SCAN", "starting_structure": "a calculated one, made by putting other elements into a structure from the Materials Project or the Crystallography Open Database and relaxing it with the learned potential PET-OMat"}, "ground_state": {"method": "r²SCAN", "program": "our DFT code", "energy_above_hull_meV_per_atom": 33, "magnetic_order": "none"}, "notes_on_the_results": {"notes": ["The rest of the states lies in shells that aren't named, such as most elements' outer s, or in no orbital, as between the atoms. At the conduction-band bottom it is so large that the named shells are a poor description. Most metals' empty p shells aren't projected on, so their neighbours' counts and shares take in part of that weight."]}, "run_times": {"this_property": ["Our DFT code, r²SCAN single point with density of states (11 atoms, 9×9×9 k-mesh, 19×19×19 k-mesh for the density of states): 1.8 min on 16 vCPUs (Intel Xeon)."]}}